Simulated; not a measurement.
{"formula": "YNiBi2", "space_group": "P4/nmm", "property": "plasma frequency and Fermi velocity", "method": {"name": "r²SCAN", "program": "The DFT code and BoltzTraP2 26.3.1", "known_error": "In our tests on 28 metals, its plasma frequencies missed the measured ones by 13% in the median and were mostly too high, most of all in the magnets Fe and FeSn, at 1.7 and 2.6 times the measured."}, "notes": ["The sums over the Fermi surface are at 300 K, without spin–orbit coupling. The plasma frequency is Drude's, unscreened. All electrons are taken to have one mean free path λ, which isn't calculated. Correlations that make electrons heavier are left out."], "caution": "Some of these results are doubtful; see the notes after them.", "structure": {"origin_choice": 2, "cell": {"a": 4.521, "c": 9.416}, "sites": [["Y", "2c", 0.25, 0.25, 0.2278], ["Ni", "2a", 0.75, 0.25, 0], ["Bi", "2b", 0.75, 0.25, 0.5], ["Bi", "2c", 0.25, 0.25, 0.8559]], "relaxed_in": "r²SCAN", "starting_structure": "a calculated one from the Alexandria database"}, "values": {"plasma_frequency_eV": 4.36, "rms_fermi_velocity_1e5_m_per_s": 5.62, "resistivity_times_mean_free_path_1e-16_ohm_m2": 16.5, "lowest_plasma_frequency_eV": 2.71, "highest_plasma_frequency_eV": 4.99, "resistivity_times_mean_free_path_along_best_axis_1e-16_ohm_m2": 13.0, "resistivity_times_mean_free_path_along_worst_axis_1e-16_ohm_m2": 35.7}, "ground_state": {"method": "r²SCAN", "program": "dft", "energy_above_hull_meV_per_atom": 63, "magnetic_order": "none"}, "notes_on_the_results": {"notes": ["The plasma frequency is 4.99 eV in the ab plane and 2.71 along c, with a root mean square of 4.36. On their own k-mesh, these sums have 0.55 states per eV and atom at the Fermi level.", "The resistivity times λ is 13.0 × 10⁻¹⁶ Ω m² in the ab plane and 35.7 along c, with a harmonic mean of 16.5.", "A check of the slopes at some points suggests that the interpolation makes the plasma frequency about 4% too low."]}, "run_times": {"this_property": ["r²SCAN single point with band energies, 2 runs (8 atoms, 216 k-points): 12 s (bands at 50 k-points) and 21 s (bands at 126 k-points) on 4 vCPUs (AMD EPYC).", "r²SCAN single point with band energies, 20 runs (8 atoms, 216 k-points): from 14 s (bands at 264 k-points) to 79 s (bands at 1,575 k-points) on 16 vCPUs, summing to 10 min.", "BoltzTraP2, band interpolation and Boltzmann transport, 5 runs (8 atoms, 6 bands): from 5 s (264 irreducible k-points) to 25 s (1,738 irreducible k-points) on 4 vCPUs (AMD EPYC), summing to 51 s.", "BoltzTraP2, band interpolation and Boltzmann transport, 2 runs (8 atoms, 6 bands): 2.1 min (4,620 irreducible k-points) and 16 min (12,600 irreducible k-points) on 32 vCPUs.", "Together these used 12 vCPU-hours."]}}